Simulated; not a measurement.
{"formula": "ThRhAl", "space_group": "P-62m", "property": "core-level shift in X-ray photoemission", "of": {"line": "Al 2p", "reference": "aluminium, in space group 225"}, "method": {"name": "r²SCAN without spin–orbit coupling, with a core electron lifted to the Fermi level on one atom in a supercell of 81 atoms, and the valence electrons relaxed (ΔSCF). Our own script subtracts the reference crystal's result", "program": "VASP 6.6.1", "known_error": "In our tests on 43 lines of metals it missed the measured shifts by 0.3 eV on average, and Pd's and Pt's in intermetallics were about 0.6 too high."}, "notes": ["A positive shift is a higher binding energy than the reference's. The initial-state part is from the level's depth in the ground state, and the screening part is positive where the hole is screened less well than in the reference. Satellites, vibrations and surfaces are left out.", "The level's depth is from the crystal's own cell, and the screening part from two runs of the supercell with the same settings, with the hole and without. There the hole's atom is a species of its own, and the others may have softer PAW files.", "The reference was calculated at its measured structure."], "structure": {"cell": {"a": 7.157, "c": 4.163}, "sites": [["Th", "3f", 0.4204, 0, 0], ["Rh", "1a", 0, 0, 0], ["Rh", "2d", "1/3", "2/3", 0.5], ["Al", "3g", 0.7732, 0, 0.5]], "relaxed_in": "r²SCAN", "starting_structure": "a calculated one from the Materials Project"}, "values": {"binding_energy_from_the_fermi_level_eV": 71.85, "binding_energy_shift_eV": -0.85, "initial_state_part_eV": -0.91, "screening_part_eV": 0.07, "counted_from": "the Fermi level", "reference_counted_from": "the Fermi level"}, "ground_state": {"method": "r²SCAN", "program": "our DFT code", "energy_above_hull_meV_per_atom": 0, "magnetic_order": "none"}, "run_times": {"this_property": ["VASP, r²SCAN ground state with its core levels, 2 runs: 12 s (1 atom, 23×23×23 k-mesh) and 1.9 min (9 atoms, 588 k-points) on 16 vCPUs.", "VASP, r²SCAN ΔSCF core-level binding energy from a ground state and a core-hole run, 2 runs: 77 s (27 atoms, 4×4×4 k-mesh) and 29 min (81 atoms, 3×3×3 k-mesh) on 16 vCPUs (AMD EPYC).", "Together these used 8.7 vCPU-hours.", "Its runs, timed or not, include those on its reference."]}}